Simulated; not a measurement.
{"property": "capture of carriers at a defect's level", "host": "β-Ga₂O₃", "formula": "Ga2O3", "space_group": "C2/m", "defect": "As on a site of O", "symbol": "As_O", "level": "(+3/+2)", "lies_on": "site 2 of O's 3 kinds (4 Ga at a mean 2.01 Å in the crystal)", "method": "Every value is calculated by DFT, and not measured, in our plane-wave PAW DFT code. Each is under its method's name: the screened hybrid HSE06; DD-r²SCAN, which is r²SCAN with a share of 1/ε∞ = 0.265 of unscreened exact exchange; the middle-range hybrid HISS; or plain r²SCAN, whose gap is too narrow. The cell has 170 sites, on r²SCAN's lattice, with one mean-value k-point and smooth cutoffs centred on 510 eV (HSE06 and HISS) and 540 eV (DD-r²SCAN and r²SCAN). Each charge's start came from a search of many sites, shapes and spins in r²SCAN and HSE06. HSE06 relaxed those starts. To find two states that a downhill path joins, one charge's structure is then given the other charge and relaxed. Each method relaxed both states at those spins, and followed each along the line through the minima, with closed shells kept unpolarised. Lower electronic states were searched for at both minima's structures, and not at the other points. The points take a looser SCF tolerance than the default, which moved a test's energy by under 0.2 meV. Where the carrier leaves its orbital on the defect, the difference of the two curves is extended as a straight line. Levels have Kumagai and Oba's correction (Phys. Rev. B 89, 195205), and count from that method's own band edges. The ions beyond the cell are added, as a second vibration that a point charge displaces, to the relaxation energies, Huang–Rhys factors, light, barriers and cross-sections. Cross-sections follow Alkauskas, Yan and Van de Walle (Phys. Rev. B 90, 075202), on each method's anharmonic curves. All take HSE06's electron–phonon coupling with the bands within 26 meV of the edge, uncorrected for the cell's charge, and a point charge's Sommerfeld factor at HSE06's harmonic mean mass. That analysis is by our own code. There is no spin–orbit coupling, dispersion term, vibrational entropy or narrowing of the gap by vibrations.", "lab_check": {"result": "This kind missed most of the marks that were set before it was compared with measurements. Only its levels passed. The figures are HSE06's, mostly for Si, Ge and GaN, and no gate oxide or silicon nitride was checked.", "levels": "Passed in HSE06 and DD-r²SCAN, and missed in the other two. 55 of 57 were found, and missed by 0.13 eV on average (10% of the gap), and by up to 0.67. DD-r²SCAN's missed by 0.13, HISS's by 0.18 and r²SCAN's by 0.28. Differences within a host missed by 0.14 eV, which is 90% of their mean size, though those over 0.2 eV had the right sign in 93% of pairs. The only three in oxides (Ga₂O₃ and ZnO) were all about 0.4 eV too shallow (34 to 71% of their depth). HSE06's gaps of GaN and AlN are 8% too narrow, and the other hybrids' 5 to 16% too wide. Oxides' gaps may be further off.", "relaxation_energies": "Missed. 20 were too large by 0.17 eV on average (53% of the measured mean), as an offset and not a factor, and the other hybrids' were larger still. In GaN about 0.07 eV of that comes from how the measured ones are defined. Changes within a host were good to 28%, and those over 0.1 eV had the right sign in 96% of pairs. Ten phonon energies were 37% too low, largely as they leave out the ions beyond the cell.", "light": "Missed. All 16 energies were too low, by 0.45 eV on average (17%; DD-r²SCAN's missed by 12% and HISS's by 11%) and by up to 1.3 in ZnO, though changes over 0.2 eV within a host all had the right sign. Ten widths in GaN were within 11% on average, but their order was unreliable.", "cross_sections": "Missed badly. 30 of 44 got a value. The 16 that release under three times their relaxation energy were off by a median factor of 10, and by up to 10⁵. The other 14 were off by a median factor of about 6,000, and by up to 10¹⁰ or more, nearly all too low, as were all 7 at attractive centres.", "barriers": "Missed. The cross-sections' own had a value for only 11, which missed by 0.02 eV on average, or as much as their size. Of the 16 classical barriers on the curves, 8 were under 0.1 eV, and the rest were 0.12 to 2.3 eV. So a high barrier or a small cross-section here doesn't show that the real capture is slow."}, "known_error": "A random sample, of 69 levels of 25 defects, was repeated in HSE06 in a cell about twice as large, at one k-point. In gaps over 2 eV the levels moved by 0.3% of the gap on average, the relaxation energies by 1.5% of their mean and the barriers by 5% of theirs. In narrower gaps those were 1.3%, 7% and 27%, the last mostly in a few cases. Cross-sections typically moved under twofold, but at worst by over 10⁵ (in Ge). By the later, fuller set of those repeats, about one in nine distances between the minima, and one in seven Huang–Rhys factors, moved by 10% or more. Searching 26 crossings in all coordinates changed their barriers by about 20% of their mean, and lowered 5 by over 0.1 eV. In a small cell, VASP's HSE06 repeated 172 sums of the two relaxation energies to 0.3% of their mean in the wider gaps, and to 0.5% in the narrower. In one more it ended in another electronic state, and was 55% higher. A barrier that rests on an extended curve is rough. Searching 47 defects again, with three times the random moves, found a state that was over 0.1 eV lower at 5 of their 154 stable charges (3%), all in oxides.", "definitions": "Q is the mass-weighted distance along the straight line from the higher charge's minimum (x = 0) to the lower's (x = 1). A charge's relaxation energy is its energy at the other's structure above its own minimum. Its phonon energy is from the cell's curvature along Q about that minimum, and its Huang–Rhys factor counts the phonons in its relaxation. A barrier on the curves is the least classical energy at which the two states meet, with the carrier at its band's edge. Tunnelling or a crossing off the line can make a real activation energy far lower, and a repulsive centre's field adds to it. Marcus's is (released − λ)²/4λ, for the mean relaxation energy λ, where the two are within twofold. A capture is inverted if it releases more than the final charge's relaxation energy. Light's energies are vertical ones, between the level and that band's edge. They're given where they lie in the gap and both charges keep the carrier on the defect, and don't show that it glows. A width is at half height, for a Gaussian. It takes one vibration along the line for all those in the cell, and so is narrower than they would give wherever soft and stiff ones both take part. A cross-section is for direct capture by many phonons alone, into one final structure, and is the coefficient over √(3kT/m), with the density-of-states mass. It leaves out capture through excited or hydrogen-like states, other vibrations, Auger capture and light, so a real one can be far larger. The carrier is taken to be in its band, though many oxides trap holes by themselves. A host's atom between the sites, with an empty site beside it, has sometimes just swung aside by about 1 Å, with its bonds whole. A small v is a vacancy.", "notes_with_values_in_HSE06_unless_they_name_another_method": ["In this host HSE06 traps a hole with no defect, about 0.24 eV from its band's edge. So a defect binds one only by as much as its level is deeper than that.", "Some of these results are doubtful; see the notes after them."], "band_gap_eV": {"HSE06": 4.21, "DD-r²SCAN": 5.54, "HISS": 5.39, "r²SCAN": 3.02}, "level_above_valence_band_eV": {"HSE06": 3.48, "DD-r²SCAN": 4.16, "HISS": 4.23, "r²SCAN": 2.5}, "distance_between_the_minima_u½Å": {"HSE06": 3.72, "DD-r²SCAN": 3.82, "HISS": 4.0, "r²SCAN": 3.66}, "longest_move_of_an_atom_Å": {"HSE06": 0.33, "DD-r²SCAN": 0.34, "HISS": 0.35, "r²SCAN": 0.32}, "part_of_each_relaxation_energy_from_ions_beyond_the_cell_eV": 0.3, "states": [{"charge": 3, "net_spin_μB": 0, "structure_in_HSE06": "One Ga lies between the sites, with 4 O at 1.83 to 2.05 Å and 1 As at 2.34 Å. One As lies between the sites, with 2 O at 1.79 Å and 2 Ga at 2.34 to 2.44 Å. A 6-fold site of Ga is empty, 1.19 Å from the Ga and 1.21 Å from the As. A 4-fold site of O is empty, 2.67 Å from the Ga and 1.42 Å from the As. The two empty sites are 2.01 Å apart. Those two atoms are 2.34 Å apart.", "relaxation_energy_eV": {"HSE06": 1.88, "DD-r²SCAN": 2.05, "HISS": 2.15, "r²SCAN": 1.72}, "phonon_energy_meV": {"HSE06": 32, "DD-r²SCAN": 33, "HISS": 32, "r²SCAN": 31}, "Huang_Rhys_factor": {"HSE06": 53.0, "DD-r²SCAN": 57.0, "HISS": 61.0, "r²SCAN": 49.0}}, {"charge": 2, "net_spin_μB": 1, "structure_in_HSE06": "One Ga lies between the sites, with 4 O at 1.83 to 2.14 Å and 1 As at 2.31 Å. One As lies between the sites, with 2 O at 1.96 Å and 2 Ga at 2.31 to 2.40 Å. A 6-fold site of Ga is empty, 1.09 Å from the Ga and 1.24 Å from the As. A 4-fold site of O is empty, 2.62 Å from the Ga and 1.61 Å from the As. The two empty sites are 2.01 Å apart. Those two atoms are 2.31 Å apart.", "relaxation_is_a_rough_one_from_an_extended_curve_in": "HSE06, DD-r²SCAN, HISS and r²SCAN", "relaxation_energy_eV": {"HSE06": 1.65, "DD-r²SCAN": 1.95, "HISS": 2.04, "r²SCAN": 1.45}, "phonon_energy_meV": {"HSE06": 33, "DD-r²SCAN": 35, "HISS": 35, "r²SCAN": 31}, "Huang_Rhys_factor": {"HSE06": 45.0, "DD-r²SCAN": 51.0, "HISS": 54.0, "r²SCAN": 41.0}}], "electron_capture": {"reaction": "As_O(+3) + e⁻ → As_O(+2)", "centre": "attractive", "energy_released_eV": {"HSE06": 0.73, "DD-r²SCAN": 1.39, "HISS": 1.17, "r²SCAN": 0.53}, "barrier_rests_on_an_extended_curve_in": "HSE06, DD-r²SCAN, HISS and r²SCAN", "barrier_on_the_curves_eV": {"DD-r²SCAN": 0.05}, "Marcus's_barrier_eV": {"HSE06": 0.15, "DD-r²SCAN": 0.05, "HISS": 0.1, "r²SCAN": 0.18}, "absorbed_light_that_frees_the_carrier_eV": {"HSE06": 2.61, "DD-r²SCAN": 3.43, "HISS": 3.32, "r²SCAN": 2.25}, "doubts_on_the_cross_section": "An attractive centre often captures much faster through its hydrogen-like states.", "direct_multiphonon_cross_section_at_300_K_cm²": {"HSE06": 2.3e-16, "DD-r²SCAN": 8.6e-15, "HISS": 1.1e-15, "r²SCAN": 8.3e-17}, "its_range_among_the_hybrids_in_decades": 1.6, "in_HSE06": {"coupling_eV_per_u½Å": 0.012, "coupling_taken_at": "As_O(+2)", "Sommerfeld_factor_at_300_K": 23.0, "coefficient_at_300_K_cm³_per_s": 5.1e-09, "cross_section_cm²": {"150 K": 4e-17, "450 K": 5.1e-16}, "its_activation_energy_near_300_K_eV": 0.06}}, "hole_capture": {"reaction": "As_O(+2) + h⁺ → As_O(+3)", "centre": "repulsive", "energy_released_eV": {"HSE06": 3.48, "DD-r²SCAN": 4.16, "HISS": 4.23, "r²SCAN": 2.5}, "Marcus's_barrier_eV": {"HSE06": 0.42, "DD-r²SCAN": 0.58, "HISS": 0.54, "r²SCAN": 0.13}, "emitted_light_eV": {"HSE06": 1.6, "DD-r²SCAN": 2.11, "HISS": 2.07, "r²SCAN": 0.77}, "its_width_at_0_K_eV": {"HSE06": 0.61, "DD-r²SCAN": 0.63, "HISS": 0.64, "r²SCAN": 0.57}, "doubts_on_the_cross_section": "A point charge overstates the repulsion of so heavy or weakly screened a carrier.", "direct_multiphonon_cross_section_at_300_K_cm²": {"HSE06": "under 1e-24", "DD-r²SCAN": "under 1e-24", "HISS": "under 1e-24", "r²SCAN": "under 1e-24"}, "in_HSE06": {"coupling_eV_per_u½Å": 0.013, "coupling_taken_at": "As_O(+2)", "Sommerfeld_factor_at_300_K": 2.8e-09}}, "agreement_between_methods": {"the_level_lies": {"in the gap's upper half": "HSE06, DD-r²SCAN, HISS and r²SCAN"}, "the_lower_barrier_on_the_curves_is": {"the electron's": "HSE06, DD-r²SCAN and HISS", "neither, within 0.05 eV or both too high": "r²SCAN"}, "the_electron's_capture_is": {"not inverted": "HSE06, DD-r²SCAN, HISS and r²SCAN"}, "the_hole's_capture_is": {"inverted": "HSE06, DD-r²SCAN, HISS and r²SCAN"}, "range_of_λ_among_the_hybrids_as_percent_of_its_mean": 17}, "atoms_in_HSE06": {"orbital_that_takes_the_carrier": "By Löwdin's projections at x = 0.5 and one k-point, which can make like atoms differ, it has 38% on As1 (mostly p), 11% on O2 (mostly p) and 11% on O1 (mostly p), and 4% on the half of the atoms that is furthest from the defect.", "bonds_and_near_distances_that_change_most_Å_from_+3_to_+2": ["O2–Ga6 2.198 → 1.940", "Ga5–O1 2.192 → 1.939", "O8–Ga7 2.317 → 2.145", "O2–As1 1.794 → 1.964", "Ga8–O9 2.303 → 2.135", "O1–As1 1.793 → 1.957"], "columns": "atom | place at x = 0, in Å from the defect's middle | move to x = 1, in Å | moments at x = 0 and 1, in μB | Bader charges likewise", "nearest_atoms": ["Ga1 | 1.32 0.00 -0.64 | -0.04 0.00 0.09 | 0.00 0.01 | 1.80 1.77", "As1 | -0.55 -0.01 0.77 | 0.07 0.00 0.18 | 0.00 0.41 | 0.86 0.36", "O1 | 0.06 -1.48 1.59 | -0.03 -0.32 -0.04 | 0.00 0.14 | -1.28 -1.27", "O2 | 0.05 1.48 1.59 | -0.03 0.32 -0.04 | 0.00 0.14 | -1.28 -1.27", "O3 | 2.58 0.00 0.69 | 0.06 0.00 -0.01 | 0.00 0.00 | -1.33 -1.33", "O4 | 0.81 -1.68 -1.34 | -0.02 0.02 0.02 | 0.00 0.01 | -1.34 -1.34", "O5 | 0.80 1.68 -1.34 | -0.02 -0.02 0.02 | 0.00 0.01 | -1.34 -1.34", "O6 | 2.83 0.01 -2.02 | 0.01 0.00 0.01 | 0.00 0.00 | -1.35 -1.35", "Ga2 | -2.96 0.01 1.16 | 0.08 0.00 -0.07 | 0.00 0.03 | 1.78 1.74", "Ga3 | -1.12 -1.69 -2.00 | 0.00 0.01 0.02 | 0.00 0.02 | 2.01 2.00", "Ga4 | -1.13 1.70 -2.01 | 0.00 -0.01 0.03 | 0.00 0.02 | 2.01 2.00", "O7 | -0.84 0.00 -2.87 | -0.01 0.00 -0.01 | 0.00 0.01 | -1.32 -1.33", "O8 | -1.27 -2.88 -0.39 | -0.03 -0.12 -0.06 | 0.00 0.01 | -1.33 -1.34", "O9 | -1.28 2.90 -0.40 | -0.03 0.11 -0.06 | 0.00 0.01 | -1.33 -1.34", "Ga5 | 0.58 -3.10 0.21 | -0.01 -0.04 0.04 | 0.00 0.01 | 2.05 2.06", "Ga6 | 0.57 3.11 0.21 | 0.00 0.04 0.04 | 0.00 0.01 | 2.05 2.06", "Ga7 | -1.14 -4.66 -1.87 | -0.01 0.04 0.04 | 0.00 0.00 | 2.05 2.05", "Ga8 | -1.16 4.67 -1.88 | -0.01 -0.04 0.03 | 0.00 0.00 | 2.05 2.05"]}, "curves_in_HSE06": {"columns": "x | Q in u½Å | the cell's energy in eV above its own minimum, of As_O(+3) | of As_O(+2). Brackets mark a point that the curve leaves out, as one charge's electrons are changing their state there or before it, and a dash one that wasn't obtained.", "points": ["-1.18 | -4.38 | 2.629 | (3.179)", "-0.88 | -3.28 | 1.415 | (1.979)", "-0.59 | -2.18 | 0.609 | (1.185)", "-0.29 | -1.08 | 0.147 | (0.729)", "0.00 | 0.00 | 0.000 | (0.580)", "0.25 | 0.93 | 0.104 | (0.603)", "0.50 | 1.86 | 0.410 | 0.361", "0.75 | 2.79 | 0.906 | 0.103", "1.00 | 3.72 | 1.582 | 0.000", "1.30 | 4.84 | 2.613 | 0.174", "1.55 | 5.77 | 3.658 | 0.615", "1.82 | 6.76 | 4.959 | 1.414", "2.09 | 7.77 | 6.523 | 2.618"]}, "host_crystal": {"primitive_cell_Å": ["0.0000 3.0398 0.0000", "-1.3888 0.0000 5.6410", "6.1283 -1.5199 0.0022"], "supercell_matrix": [[-2, -2, -1], [-4, 1, 0], [1, -1, -2]], "nearest_image_Å": 12.6, "means_over_directions_in_r²SCAN": {"optical_permittivity": 3.78, "static_permittivity": 11.0, "mean_longitudinal_optical_phonon_meV": 80}, "masses_of_one_band_and_valley_in_HSE06": {"electron": {"density_of_states": 0.27, "harmonic_mean": 0.27}, "hole": {"density_of_states": 3.7, "harmonic_mean": 3.6}}}, "notes_on_the_results": {"notes_with_values_in_HSE06_unless_they_name_another_method": ["In As_O(+3), As has left its site.", "This As_O(+2) lies 0.84 eV above the lowest that was found at that charge, which lies on site 1 of O's 3 kinds (3 Ga at a mean 1.91 Å in the crystal). The level between the two charges' lowest states, which needs a change of site, is at 2.64 eV from the valence band's edge.", "In As_O(+2), As has left its site.", "As_O(+2) is never the lowest charge (a negative U), by at least 0.36 eV: +3 and +1 are equal at 2.28 eV from the valence band's edge, though their lowest states and its own aren't all on one kind of site.", "In DD-r²SCAN and HISS the carrier changes its orbital on the defect between the minima. The curves keep to one orbital, so barriers beyond that change are less sure."]}, "run_times": ["HSE06 relaxation and search for lower electronic states in our DFT code, 3 runs (170 atoms): 19 to 44 s each on one H200.", "HSE06 relaxation and search for lower electronic states in our DFT code (170 atoms): 24 s on one H100.", "HSE06 in our DFT code: both charges' relaxations, the points of both curves, and the searches for lower electronic states (170 atoms): 166 s on one H200.", "HSE06 relaxation of the perfect supercell, and band edges in the primitive cell, in our DFT code (170 atoms): 19 s on one H200.", "HSE06 electron–phonon couplings with the band edges in our DFT code (170 atoms): 104 s on one H200.", "DD-r²SCAN in our DFT code: both charges' relaxations, the points of both curves, and the searches for lower electronic states (170 atoms): 227 s on one H200.", "DD-r²SCAN relaxation of the perfect supercell, and band edges in the primitive cell, in our DFT code (170 atoms): 17 s on one H200.", "HISS in our DFT code: both charges' relaxations, the points of both curves, and the searches for lower electronic states (170 atoms): 222 s on one H200.", "HISS relaxation of the perfect supercell, and band edges in the primitive cell, in our DFT code (170 atoms): 51 s on one H200.", "r²SCAN in our DFT code: both charges' relaxations, the points of both curves, and the searches for lower electronic states (170 atoms): 604 s on 32 vCPUs (AMD EPYC).", "r²SCAN relaxation of the perfect supercell, and band edges in the primitive cell, in our DFT code (170 atoms): 20 s on 32 vCPUs (AMD EPYC)."]}